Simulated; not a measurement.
{"formula": "PS2F", "space_group": "Pnna", "property": "refractive index and optical absorption", "method": {"name": "r²SCAN+rVV10 by independent particles, moved to HSE06's gap, without excitons, local fields, phonons or spin–orbit coupling", "program": "dft", "known_error": "In our tests on 54 crystals with direct gaps over 1.2 eV, it missed the refractive index measured below the gap by 3% on average, while Abbe numbers were about a quarter too high, and absorption near the edge was often only half the measured."}, "notes": ["Local fields would lower the index and the absorption most for light polarised perpendicular to its chains.", "The onsets share the error of HSE06's gap. In our tests on 150 semiconductors to which it gave 1 to 4 eV, HSE06 missed the measured gap by 0.3 eV on average, and was up to about 1 eV too narrow in ionic ones.", "Coordinates of k are in the reciprocal axes of the conventional cell.", "The remaining notes are on the crystal's structure and ground state.", "The gap in r²SCAN+rVV10 is typically 20 to 30% too narrow, by our tests."], "values": {"refractive_index_at_long_wavelengths": 2.11, "electronic_permittivity": 4.47, "refractive_index_at_589_nm": 2.2, "refractive_index_at_589_nm_by_polarisation": {"along a": 2.56, "along b": 2.18, "along c": 1.8}, "birefringence_at_long_wavelengths": 0.65, "birefringence_at_589_nm": 0.767, "abbe_number": 16, "onset_of_direct_absorption_at_1_per_μm_eV": 3.31, "onset_above_band_gap_eV": 0.46, "onset_of_direct_absorption_at_10_per_μm_eV": 3.61, "direct_absorption_at_589_nm_per_μm": 0, "efficiency_of_an_ideal_solar_cell_0.5_μm_thick_by_direct_absorption_percent": 2.0}, "structure": {"cell": {"a": 5.874, "b": 6.313, "c": 9.114}, "sites": [["P", "4c", 0.25, 0, 0.0492], ["S", "8e", 0.0529, 0.2242, 0.9507], ["F", "4c", 0.25, 0, 0.2233]], "relaxed_in": "r²SCAN+rVV10", "starting_structure": "a calculated one from the Alexandria database"}, "ground_state": {"method": "r²SCAN+rVV10", "program": "dft", "energy_above_hull_meV_per_atom": 112, "magnetic_order": "none"}, "notes_on_the_results": {"notes": ["Every transition is moved up by 0.75 eV, which makes the least direct gap 3.06 eV, as in HSE06. The band gap in HSE06 is 2.85 eV, and without phonons nothing is absorbed between the two.", "The transition across r²SCAN+rVV10's least direct gap, at a point near k = (0.13, 0, 0), is forbidden or nearly so: its Kane energy 2|p|²/m is under 0.01 eV. The first transition at that point whose mean Kane energy is 1 eV or more lies 2.26 eV higher.", "Some polarisation reaches 1 per μm at 3.28 eV, and at 3.84 eV all of them do, a spread of 0.56 eV. By axis, it is first reached at 3.28 eV along a, 3.44 eV along b and 3.84 eV along c.", "Up to 10 eV, the mean ε₂, smoothed by 0.1 eV, has peaks of 1.4 at 3.7 eV, 2.8 at 4.8 eV, 6.1 at 5.6 eV and 8.1 at 7.3 eV.", "Sunlight (AM1.5G) offers 2.7 mA/cm² above the band gap of 2.85 eV, of which a film 500 nm thick on a mirror, with no reflection at its front, absorbs 0.8 by direct transitions. With only the radiative loss of a perfect absorber with that gap, a film's efficiency would be 2.0%.", "The remaining notes are on the crystal's structure and ground state.", "The crystal's relaxation began in space group P2_1/c with 16 atoms in the primitive cell, and ended within 0.03 Å of the higher symmetry of space group Pnna."]}, "run_times": {"this_property": ["HSE06 single point with band energies (16 atoms, 36 k-points, bands at 7 k-points): 21 s on 16 vCPUs (AMD EPYC).", "r²SCAN+rVV10 single point with independent-particle optics (16 atoms, 60 k-points, 113 bands, k·p interpolation between the k-points): 59 s on 4 vCPUs (AMD EPYC).", "r²SCAN+rVV10 single point with independent-particle optics (16 atoms, 60 k-points, 1 k-point for the optics, 27 empty bands): 31 s on 4 vCPUs (AMD EPYC).", "Together these used 12 vCPU-minutes."]}}